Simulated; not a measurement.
{"formula": "SnHPO4", "space_group": "P2_1/c", "property": "band gap", "method": {"name": "HSE06, without phonons or spin–orbit coupling, but for the values that name the coupling", "program": "dft"}, "notes": ["The change that spin–orbit coupling makes to the gap is from HSE06 made self-consistent with it.", "Coordinates of k are in the reciprocal axes of the conventional cell."], "structure": {"cell": {"a": 4.595, "b": 13.431, "c": 5.753, "beta": 98.37}, "sites": [["Sn", "4e", 0.0609, 0.1552, 0.119], ["H", "4e", 0.4118, 0.0131, 0.7093], ["P", "4e", 0.4184, 0.6506, 0.9251], ["O", "4e", 0.186, 0.7183, 0.7864], ["O", "4e", 0.3127, 0.2135, 0.4658], ["O", "4e", 0.3039, 0.59, 0.1151], ["O", "4e", 0.4878, 0.0805, 0.7699]], "relaxed_in": "r²SCAN+rVV10", "starting_structure": "a measured one from the Crystallography Open Database"}, "values": {"band_gap_eV": 4.45, "gap_type": "direct", "valence_top_at": "zone-boundary point k = (0.5, 0, 0)", "conduction_bottom_at": "zone-boundary point k = (0.5, 0, 0)", "least_direct_gap_eV": 4.45, "band_gap_with_spin_orbit_eV": 4.42, "least_direct_gap_with_spin_orbit_eV": 4.42}, "ground_state": {"method": "r²SCAN+rVV10", "program": "dft", "energy_above_hull_meV_per_atom": 0, "band_gap_eV": 3.71, "band_gap_with_spin_orbit_eV": 3.68, "magnetic_order": "none"}, "notes_on_the_results": {"on_the_method": {"known_error": "In our tests on crystals other than halides to which it gave 4 to 6 eV, HSE06 missed 14 measured band gaps by 0.4 eV on average, nearly always too narrow, and 28 edges of absorption by as much, either way."}}, "run_times": {"this_property": ["HSE06 single point with band energies (28 atoms, 16 k-points, bands at 3 k-points): 21 s on 16 vCPUs (AMD EPYC).", "HSE06 single point (28 atoms, 12 k-points): 16 s on 16 vCPUs (AMD EPYC).", "HSE06+SOC single point (28 atoms, 12 k-points): 80 s on 16 vCPUs (AMD EPYC).", "Together these used 31 vCPU-minutes."]}}